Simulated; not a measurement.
{"formula": "Mn3NiIr12", "space_group": "P4/mmm", "property": "plasma frequency and Fermi velocity", "method": {"name": "r²SCAN", "program": "The DFT code and BoltzTraP2 26.3.1", "known_error": "In our tests on 28 metals, its plasma frequencies missed the measured ones by 13% in the median and were mostly too high, most of all in the magnets Fe and FeSn, at 1.7 and 2.6 times the measured."}, "notes": ["BoltzTraP2 interpolated the bands from 4075 irreducible k-points. The sums over the Fermi surface are at 300 K, without spin–orbit coupling. The plasma frequency is Drude's, unscreened. All electrons are taken to have one mean free path λ, which isn't calculated. Correlations that make electrons heavier are left out.", "These are the figures of the magnetic order that is given, and can change much with that order.", "The remaining notes are on the crystal's structure and ground state.", "r²SCAN can give a metal moments that are too large, or that the real one lacks, and can choose the wrong order."], "structure": {"cell": {"a": 3.808, "c": 15.252}, "sites": [["Mn", "1a", 0, 0, 0], ["Mn", "2g", 0, 0, 0.2529], ["Ni", "1b", 0, 0, 0.5], ["Ir", "1c", 0.5, 0.5, 0], ["Ir", "1d", 0.5, 0.5, 0.5], ["Ir", "2h", 0.5, 0.5, 0.2506], ["Ir", "4i", 0, 0.5, 0.1259], ["Ir", "4i", 0, 0.5, 0.3765]], "relaxed_in": "r²SCAN", "starting_structure": "a calculated one from the Alexandria database"}, "values": {"plasma_frequency_eV": 4.74, "rms_fermi_velocity_1e5_m_per_s": 3.5, "resistivity_times_mean_free_path_1e-16_ohm_m2": 8.72, "lowest_plasma_frequency_eV": 4.01, "highest_plasma_frequency_eV": 5.06, "resistivity_times_mean_free_path_along_best_axis_1e-16_ohm_m2": 7.71, "resistivity_times_mean_free_path_along_worst_axis_1e-16_ohm_m2": 11.8, "spin_polarisation_of_current_percent": 10}, "ground_state": {"method": "r²SCAN", "program": "dft", "energy_above_hull_meV_per_atom": 43, "magnetic_order": "ferrimagnetic"}, "notes_on_the_results": {"notes": ["The plasma frequency is 5.06 eV in the ab plane and 4.01 along c, with a root mean square of 4.74.", "The resistivity times λ is 7.71 × 10⁻¹⁶ Ω m² in the ab plane and 11.8 along c, with a harmonic mean of 8.72.", "The mean plasma frequency is 3.52 eV for the majority spin and 3.17 eV for the minority spin, which add in squares. In these sums the two spins have 0.56 and 0.42 states per eV and atom, with root-mean-square velocities of 3.44 and 3.58 × 10⁵ m/s. With one relaxation time, the current's spin polarisation is 10%, in favour of the majority spin."]}, "run_times": {"this_property": ["r²SCAN single point with band energies, 28 runs (16 atoms, 972 k-points, spin-polarised): from 40 s (bands at 45 k-points) to 2.5 min (bands at 320 k-points) on 16 vCPUs, summing to 33 min.", "BoltzTraP2, band interpolation and Boltzmann transport, 5 runs (16 atoms): from 5 s (36 bands, 45 irreducible k-points) to 39 s (38 bands, 1,539 irreducible k-points) on 4 vCPUs (AMD EPYC), summing to 77 s.", "BoltzTraP2, band interpolation and Boltzmann transport (16 atoms, 38 bands, 4,075 irreducible k-points): 86 s on 32 vCPUs (AMD EPYC).", "Together these used 9.8 vCPU-hours."]}}